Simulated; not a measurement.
{"formula": "InAl5", "space_group": "C2/m", "property": "relaxed structure and formation energy", "method": {"name": "r²SCAN", "program": "dft", "known_error": "On alloys and other crystals with few anions or none in our tests, it missed measured formation enthalpies by 0.05 eV per atom and volumes by 1.5% on average. Its competing phases and elements may have used any of our builds. Put on one zero, their energies agreed within 0.13 meV per atom in nine of ten, but about one magnetic run in fifty ended in another state."}, "notes": ["A learned potential took the relaxation's first steps, and DFT finished it. No distortion of lower symmetry was looked for, except any that an order of spins or orbitals brings, so the crystal may be unstable against one.", "The hull is built from a list of measured and predicted phases of these elements, in the same method. Most of those were relaxed by a learned potential and then loosely by DFT, which in a few left the potential's cell as it was.", "The states at the Fermi level are averaged over about 0.1 eV.", "A label such as Al1 counts that element's sites, in the structure's order.", "Our list of phases has no other structure of this formula, so none was compared."], "values": {"formation_energy_eV_per_atom": 0.115, "energy_above_hull_meV_per_atom": 115, "cohesive_energy_eV_per_atom": 3.28, "band_gap_eV": 0.0, "states_at_fermi_level_per_eV_per_atom": 0.38, "unenhanced_sommerfeld_coefficient_mJ_per_K2_per_mol_of_atoms": 0.89, "density_g_per_cm3": 3.91, "volume_Å3_per_atom": 17.68, "magnetic_order": "none", "dimensions_of_bonding": 3, "is_polar": false, "nearest_neighbours_Å": {"Al–Al": 2.8, "In–In": 2.91}, "neighbours": {"In": "2 In at 2.91 Å and 10 Al (2 at 2.95, 4 at 2.99 and 4 at 3.10 Å) [cuboctahedron]", "Al1": "12 Al at 2.81 to 2.91 Å [cuboctahedron]", "Al2": "10 Al at 2.80 to 2.91 Å and 2 In at 3.10 Å [cuboctahedron]", "Al3": "9 Al (7 at 2.82 to 2.91 and 2 at 3.29 Å) and 3 In (1 at 2.95 and 2 at 2.99 Å) [cuboctahedron]"}, "lowest_mixture_of_other_formulas": [{"formula": "Al", "share_of_atoms": 0.833}, {"formula": "In", "share_of_atoms": 0.167}], "energy_above_that_mixture_meV_per_atom": 115}, "structure": {"cell": {"a": 9.448, "b": 2.909, "c": 8.383, "beta": 112.95}, "sites": [["In", "2a", 0, 0, 0], ["Al", "2c", 0, 0, 0.5], ["Al", "4i", 0.3293, 0, 0.6512], ["Al", "4i", 0.3365, 0, 0.1898]], "relaxed_in": "r²SCAN", "before_relaxation": {"source": "a calculated one from the Alexandria database", "space_group": "C2/m", "cell": {"a": 9.361, "b": 3.037, "c": 8.446, "beta": 113.56}, "sites": [["In", "2a", 0, 0, 0], ["Al", "2c", 0, 0, 0.5], ["Al", "4i", 0.3292, 0, 0.6512], ["Al", "4i", 0.3387, 0, 0.1915]]}}, "notes_on_the_results": {"notes": ["The formation energy is relative to tetragonal In and fcc Al.", "No moments survive from a start with parallel spins."]}, "run_times": {"relaxation_and_ground_state": ["The learned potential PET-MAD, first guess at the structure, which DFT may not use (6 atoms): 10 s on 4 vCPUs (AMD EPYC).", "r²SCAN single point, 4 runs (6 atoms): from 9 s (288 k-points, light settings) to 20 s (800 k-points) on 4 vCPUs (Intel Xeon), summing to 56 s.", "r²SCAN relaxation, 2 runs (6 atoms): 8 s (800 k-points, 13 steps) and 13 s (432 k-points, 7 steps) on 16 vCPUs.", "r²SCAN single point with band energies (6 atoms, 432 k-points, bands at 571 k-points): 5 s on 16 vCPUs (AMD EPYC).", "Together these used 11 vCPU-minutes."]}}